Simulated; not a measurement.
{"formula": "Ba4As2S", "space_group": "I-42d", "property": "Seebeck coefficient against doping and temperature", "of": {"carriers": "electrons"}, "method": {"name": "Boltzmann equation at a constant relaxation time, on HSE06's bands with spin–orbit coupling, as our own script fitted them to its levels and r²SCAN's", "program": "The DFT code and BoltzTraP2 26.3.1", "known_error": "In our only tests with gaps over 1 eV in r²SCAN, on three oxides and TiCoSb, whose gaps reach 2.2 eV, it fell short of all 14 measured coefficients, typically by a third."}, "notes": ["BoltzTraP2 interpolated the bands from 89 k-points that symmetry leaves distinct, and misses further points near the edges by about 2 meV.", "Each mass is that of one parabolic band with as many electrons and the same conductivity or Seebeck coefficient.", "The values without an axis are for grains of all orientations side by side.", "While one sign of carrier conducts, the coefficient depends on how the relaxation time changes with energy, and not on its length. The second set of values has scattering in proportion to the density of states, which in doped crystals missed measurements by more, nearly always falling short, and sometimes had the wrong sign.", "The highest power factor is sought among the dopings of 10¹⁷ to 10²¹ per cm³ that give the coefficient the carriers' own sign, and leave the Fermi level within 0.5 eV of the gap.", "Doping only moves the Fermi level in the static crystal's bands, which is crude at 10²¹ per cm³. Phonon drag and polarons are left out, and whether the crystal can be so doped or so heated isn't calculated.", "The remaining notes are on the crystal's structure and ground state.", "The gap in r²SCAN+rVV10 is typically 20 to 30% too narrow, by our tests."], "caution": "Some of these results are doubtful; see the notes after them.", "structure": {"cell": {"a": 9.819, "c": 9.806}, "sites": [["Ba", "16e", 0.0692, 0.1837, 0.3083], ["As", "8d", 0.3729, 0.25, 0.125], ["S", "4a", 0, 0, 0]], "relaxed_in": "r²SCAN+rVV10", "starting_structure": "a guess, made by putting other elements into another crystal's structure, and relaxing or resizing it with learned potentials"}, "values": {"net_doping_per_cm3": [1e+18, 1e+19, 1e+20, 1e+21], "seebeck_coefficient_microvolt_per_K": {"300 K": [-474, -281, -121, -29], "600 K": [-582, -385, -201, -64], "900 K": [-647, -450, -258, -103]}, "seebeck_coefficient_with_scattering_by_density_of_states_microvolt_per_K": {"300 K": [-392, -205, -68, 15], "600 K": [-504, -308, -133, 4], "900 K": [-569, -372, -183, -22]}, "seebeck_coefficient_by_axis_microvolt_per_K": {"a": {"300 K": [-495, -300, -128, -31], "600 K": [-594, -396, -209, -68], "900 K": [-656, -458, -265, -106]}, "c": {"300 K": [-451, -260, -110, -24], "600 K": [-566, -370, -190, -57], "900 K": [-635, -437, -247, -96]}}, "conductivity_over_relaxation_time_1e18_per_ohm_m_s": {"300 K": [0.048, 0.48, 4.2, 29], "600 K": [0.041, 0.4, 3.8, 25], "900 K": [0.032, 0.32, 3.0, 20]}, "conductivity_over_relaxation_time_by_axis_1e18_per_ohm_m_s": {"a": {"300 K": [0.037, 0.37, 3.8, 28], "600 K": [0.035, 0.35, 3.4, 24], "900 K": [0.029, 0.29, 2.8, 20]}, "c": {"300 K": [0.071, 0.68, 5.2, 31], "600 K": [0.051, 0.5, 4.5, 26], "900 K": [0.038, 0.37, 3.5, 22]}}, "undoped_seebeck_coefficient_microvolt_per_K": {"900 K": -390}, "undoped_seebeck_coefficient_with_scattering_by_density_of_states_microvolt_per_K": {"900 K": -649}, "undoped_seebeck_coefficient_by_axis_microvolt_per_K": {"a": {"900 K": -324}, "c": {"900 K": -504}}, "undoped_conductivity_over_relaxation_time_1e18_per_ohm_m_s": {"900 K": 0.00017}, "undoped_conductivity_over_relaxation_time_by_axis_1e18_per_ohm_m_s": {"a": {"900 K": 0.00016}, "c": {"900 K": 0.00019}}, "undoped_carriers_of_each_sign_per_cm3": {"900 K": 3700000000000000.0}, "fermi_level_above_the_conduction_band_bottom_eV": {"300 K": [-0.07, -0.01, 0.08, 0.3], "600 K": [-0.21, -0.09, 0.04, 0.27], "900 K": [-0.39, -0.21, -0.02, 0.22]}, "conductivity_mass_in_electron_masses": {"300 K": [0.58, 0.59, 0.66, 0.97], "600 K": [0.69, 0.7, 0.74, 1.1], "900 K": [0.88, 0.88, 0.93, 1.4]}, "seebeck_mass_in_electron_masses": {"300 K": [0.86, 0.87, 0.98, 0.96], "600 K": [0.99, 1.0, 1.0, 1.1], "900 K": [1.1, 1.1, 1.1, 1.2]}, "highest_power_factor_over_relaxation_time_1e10_W_per_m_K2_s": {"300 K": 6.2, "600 K": 17, "900 K": 26}, "doping_at_that_power_factor_per_cm3": {"300 K": 1e+20, "600 K": 2e+20, "900 K": 4e+20}, "seebeck_coefficient_at_that_power_factor_microvolt_per_K": {"300 K": -102, "600 K": -144, "900 K": -162}, "gap_of_these_bands_eV": 1.71}, "ground_state": {"method": "r²SCAN+rVV10", "program": "dft", "energy_above_hull_meV_per_atom": 0, "magnetic_order": "none"}, "notes_on_the_results": {"notes": ["The bands are r²SCAN's, corrected by a fit to HSE06's own levels at 34 k-points. Near the edges the fit misses a point that is left out of it by about 4 meV, on average.", "The bands have a gap of 1.71 eV, against a gap of 1.40 eV in r²SCAN with spin–orbit coupling.", "Within 0.3 eV of their bottom, the conduction bands have minima at Γ (one valley) and at Γ (one valley, 0.03 eV higher).", "The undoped values hang on the gap, and the coefficient above all on the assumption that electrons and holes have the same relaxation time. At 900 K they hold only for a perfect crystal, since a real one's defects can outnumber so few carriers. At 900 K the coefficient can be tens of μV/K off, since the sums count no state over 18 kT from the Fermi level. At 300 and 600 K the gap is too wide for the sums to give them."]}, "run_times": {"this_property": ["r²SCAN single point, 2 runs (14 atoms): 18 s (3×3×3 k-mesh) and 38 s (5×5×5 k-mesh) on 4 vCPUs (AMD EPYC).", "r²SCAN single point with band energies (14 atoms, 3×3×3 k-mesh, bands at 38 k-points): 15 s on 16 vCPUs (AMD EPYC).", "r²SCAN single point with band energies (14 atoms, 3×3×3 k-mesh, bands at 12 k-points): 21 s on 4 vCPUs (AMD EPYC).", "r²SCAN+SOC single point with band energies, 5 runs (14 atoms, 3×3×3 k-mesh): from 15 s (bands at 4 k-points) to 67 s (bands at 66 k-points) on 16 vCPUs (AMD EPYC), summing to 2.7 min.", "Gaussian-process model of a hybrid's correction to the bands, 3 runs: 1 to 2 s each on 4 vCPUs (Intel Xeon), summing to 4 s.", "HSE06+SOC single point with band energies, 2 runs (14 atoms, 2×2×2 k-mesh, light settings): 2.4 min (bands at 12 k-points) and 3.4 min (bands at 18 k-points) on 32 vCPUs (AMD EPYC).", "BoltzTraP2, band interpolation and Boltzmann transport (14 atoms, 32 bands, 89 irreducible k-points): 6 s on 4 vCPUs (Intel Xeon).", "BoltzTraP2, band interpolation and search for valleys (14 atoms, 32 bands, 89 irreducible k-points): 2 s on 4 vCPUs (Intel Xeon).", "Together these used 4.0 vCPU-hours."]}}